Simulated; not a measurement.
{"formula": "CoTcO5", "space_group": "C2/c", "property": "relaxed structure and formation energy", "method": {"name": "r²SCAN+U (U = 2.3 eV on Co)", "program": "dft", "known_error": "On oxides and halides with a U in our tests, it missed measured formation enthalpies by 0.03 eV per atom and volumes by 1% on average. Its competing phases and elements may have used any of our builds. Put on one zero, their energies agreed within 0.13 meV per atom in nine of ten, but about one magnetic run in fifty ended in another state."}, "notes": ["A learned potential took the relaxation's first steps, and DFT finished it. No distortion of lower symmetry was looked for, except any that an order of spins or orbitals brings, so the crystal may be unstable against one.", "The hull is built from a list of measured and predicted phases of these elements, in the same method. Most of those were relaxed by a learned potential and then loosely by DFT, which in a few left the potential's cell as it was.", "The energies of the metals with a U, and of O₂, F₂ and Cl₂, each have a shift that is fitted to measured formation enthalpies.", "The density takes Tc's mass number as 98.", "A label such as O1 counts that element's sites, in the structure's order.", "The formation energy is relative to Co's fitted energy, hcp Tc and O₂'s fitted energy.", "Our list of phases has no other structure of this formula, so none was compared.", "Technetium has no stable isotope, so this crystal is radioactive.", "In our tests on oxides, the gap in r²SCAN with a U missed measured ones by 0.5 eV on average, and was about as often too wide as too narrow.", "r²SCAN+U can choose the wrong magnetic order, or give one to a crystal that really has none."], "caution": "Some of these results are doubtful; see the notes after them.", "structure": {"cell": {"a": 7.128, "b": 9.122, "c": 6.854, "beta": 110.23}, "sites": [["Co", "4a", 0, 0, 0], ["Tc", "4e", 0, 0.3337, 0.25], ["O", "4e", 0, 0.9576, 0.25], ["O", "8f", 0.0871, 0.2213, 0.1003], ["O", "8f", 0.1904, 0.4406, 0.4088]], "relaxed_in": "r²SCAN+U (U = 2.3 eV on Co)", "before_relaxation": {"source": "a calculated one from the Alexandria database", "space_group": "C2/c", "cell": {"a": 7.426, "b": 9.206, "c": 7.063, "beta": 111.8}, "sites": [["Co", "4a", 0, 0, 0], ["Tc", "4e", 0, 0.3406, 0.25], ["O", "4e", 0, 0.9662, 0.25], ["O", "8f", 0.0627, 0.2276, 0.0866], ["O", "8f", 0.1964, 0.4495, 0.3919]]}}, "values": {"formation_energy_eV_per_atom": -1.363, "energy_above_hull_meV_per_atom": 92, "band_gap_eV": 1.6, "gap_is_direct": true, "least_direct_gap_eV": 1.6, "density_g_per_cm3": 3.76, "volume_Å3_per_atom": 14.94, "magnetic_order": "antiferromagnetic", "kind_of_order_is_decided_in_this_method": true, "net_moment_μB_per_formula_unit": 0.0, "dimensions_of_bonding": 3, "is_polar": false, "nearest_neighbours_Å": {"Tc–O": 1.71, "Co–O": 1.76}, "neighbours": {"Co": "6 O (2 at 1.76, 2 at 2.14 and 2 at 2.15 Å, the nearest two 180° apart) [CoO₆ octahedron, uneven bonds]", "Tc": "4 O (2 at 1.71 and 2 at 1.72 Å) [TcO₄ tetrahedron]", "O1": "2 Co at 1.76 Å (155° apart)", "O2": "1 Tc at 1.71 Å and 1 Co at 2.15 Å (Tc–O–Co 129°)", "O3": "1 Tc at 1.72 Å and 1 Co at 2.14 Å (Tc–O–Co 147°)"}, "shortest_distances_of_other_pairs_Å": {"Co–Co": 3.43, "Co–Tc": 3.49}, "lowest_mixture_of_other_formulas": [{"formula": "CoTc2O8", "space_group": "P-3m1", "share_of_atoms": 0.786, "formation_energy_eV_per_atom": -1.573, "structure_is_by_analogy": true}, {"formula": "Co3O4", "space_group": "Fd-3m", "share_of_atoms": 0.167, "formation_energy_eV_per_atom": -1.309, "structure_is_from": "the Materials Project"}, {"formula": "O2", "share_of_atoms": 0.048}], "energy_above_that_mixture_meV_per_atom": 92}, "notes_on_the_results": {"notes": ["Through its 6 O, Co shares corners with 2 Co (Co–O–Co 155°) and 4 Tc. Through its 4 O, Tc shares corners with 4 Co.", "Occupations of the d shells' natural orbitals, out of 1 for each spin, with U = 2.3 eV on Co: Co, majority 1.00, 0.99 × 3, 0.95 and minority 0.99, 0.35, 0.31, 0.30, 0.10.", "The electrons with a U may settle in several states, and this is the lowest that a search found in this cell.", "The band gap is direct, at the zone-boundary point k = (0.5, 0.5, −0.5). Here k is in the reciprocal axes of the conventional cell."]}, "run_times": {"relaxation_and_ground_state": ["The learned potential PET-OMat, first guess at the structure, which DFT may not use (14 atoms): 12 s on 4 vCPUs (AMD EPYC).", "r²SCAN+U single point, 6 runs (14 atoms): from 15 s (24 k-points, spin-polarised, light settings) to 2.6 min (45 k-points, spin-polarised) on 4 vCPUs (Intel Xeon), summing to 4.2 min.", "r²SCAN+U single point, 14 runs (spin-polarised): from 4 s (14 atoms, 100 k-points, light settings) to 40 s (28 atoms, 64 k-points, light settings) on 16 vCPUs, summing to 4.5 min.", "r²SCAN+U search for the lowest filling of the orbitals, 2 runs (14 atoms, 18 k-points, spin-polarised, light settings): 28 s to 2.5 min each on 4 vCPUs (Intel Xeon).", "r²SCAN+U relaxation, 2 runs (14 atoms, spin-polarised): 19 s (45 k-points, 6 steps) and 36 s (100 k-points, 8 steps) on 16 vCPUs (Intel Xeon).", "r²SCAN+U single point with band energies, 2 runs (14 atoms, 192 k-points, spin-polarised): 23 s (bands at 179 k-points) and 82 s (bands at 76 k-points) on 16 vCPUs.", "Together these used 2.4 vCPU-hours."]}}